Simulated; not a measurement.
{"formula": "SrP2S6", "space_group": "C2/c", "property": "lattice thermal conductivity", "of": {"temperature_K": 600}, "method": {"name": "the phonons' Boltzmann equation by relaxation times, with three-phonon and isotope scattering, and wave-like tunnelling between branches, on forces from r²SCAN+rVV10", "program": "The DFT code and phono3py 4.13, with our own scripts for the force constants", "known_error": "In our tests near 300 K, some in PBEsol, crystals that were too anharmonic for this method or had imaginary modes came out at 0.3 to 4 times the measured value."}, "notes": ["The crystal is taken as perfectly ordered, and any mixing of its elements on one kind of site, as in a solid solution, would usually lower the conductivity, and greatly if their masses differ widely.", "An element's sites are numbered in the order in which the structure lists them.", "Wavevectors q are in the reciprocal axes of the conventional cell.", "The remaining notes are on the crystal's structure and ground state.", "The gap in r²SCAN+rVV10 is typically 20 to 30% too narrow, by our tests."], "caution": "Some of these results are doubtful; see the notes after them.", "structure": {"cell": {"a": 12.038, "b": 13.011, "c": 5.684, "beta": 98.77}, "sites": [["Sr", "4e", 0, 0.1294, 0.25], ["P", "8f", 0.2073, 0.4231, 0.2268], ["S", "8f", 0.1234, 0.0848, 0.7458], ["S", "8f", 0.1276, 0.3043, 0.0727], ["S", "8f", 0.1492, 0.4353, 0.5586]], "relaxed_in": "r²SCAN+rVV10", "starting_structure": "a calculated one from the Alexandria database"}, "values": {"conductivity_W_per_m_K": null}, "ground_state": {"method": "r²SCAN+rVV10", "program": "dft", "energy_above_hull_meV_per_atom": 95, "magnetic_order": "none"}, "notes_on_the_results": {"notes": ["The conductivity isn't settled, since the fitted force constants give imaginary phonons, among them a long sound wave of 8i cm⁻¹ at q = (0, 0, 1/9) (in the Brillouin zone of C2/c), moving the atoms mostly along b, with 51% of its kinetic energy on S (18% on S2 and 17% on S1), 32% on Sr and 16% on P, which may be the fit's error or a real instability.", "With the imaginary modes simply left out, phono3py gives 0.61 W/(m K) at 600 K, as a mean over directions, with principal values from 0.44 to 0.94. That is by relaxation times and tunnelling, and without four-phonon scattering. It may be far off, and counts as no value. In our test in DFT, five real crystals with modes of up to 110i cm⁻¹ came out at 0.3 to 1.9 times their measured conductivities.", "A separate calculation of its harmonic spectrum, by frozen waves, found no imaginary mode at its own wavevectors."]}, "run_times": {"this_property": ["Drawing of randomly displaced supercells: 1 s on 4 vCPUs (AMD EPYC).", "r²SCAN+rVV10 single point, 82 runs: from 9 s (72 atoms, 3 k-points) to 30 s (90 atoms, 6 k-points) on 16 vCPUs, summing to 20 min.", "r²SCAN DFPT permittivity and Born charges with their ground state (18 atoms, 36 k-points, further k-points of its own for the field's response): 15 s on 16 vCPUs (AMD EPYC).", "phono3py, harmonic phonons, after a fit of force constants to given forces (18 atoms, 450 q-points): 2.2 min on 16 vCPUs (Intel Xeon).", "phono3py, phonon Boltzmann transport by relaxation times with three-phonon scattering, after a fit of force constants to given forces (18 atoms, 450 q-points): 5.6 min on 16 vCPUs (Intel Xeon).", "Together these used 7.6 vCPU-hours."]}}